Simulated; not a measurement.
{"step": "Ru(acac)2(CO)* → Ru(acac)2* + CO*", "abbreviations": {"acac": "acetylacetonate, C5H7O2"}, "face": "Ru(10-11)", "about": "Part of a network of reactions for the thermal atomic layer deposition of Ru on itself. The slab was cut from the crystal at rev-vdW-DF2's lattice (a = 2.711, c = 4.276 Å), and is 6.5 Å thick, with its lowest 50% of atoms held. In rev-vdW-DF2 its surface energy is 10% above that of the lowest face that was tried, (0001). In rev-vdW-DF2's tests of this slab with Cl, CO and an adatom, a finer k-mesh than the energies' moved an energy of adsorption by up to 0.02 eV (1.0%), a wider cell (where the site was the same) by 0.008 eV (0.4%), and more held layers by 0.09 eV (4.8%), where the percentages are of those energies' mean size.", "method": "Plane-wave PAW DFT in our DFT code. rev-vdW-DF2 made the structures and vibrations, from starts that learned potentials proposed, and r²SCAN+rVV10, optB88-vdW and RPBE are single points on those structures. optB88-vdW is close kin to rev-vdW-DF2, so their agreement shows little, and RPBE has no dispersion, so it binds large fragments too weakly. A star marks what is adsorbed. Each fragment is alone in its cell on a clean face, where a film that grows is crowded and rough. Energies are electronic, with no zero-point energy unless they say so. The slab is Ru96, with its lowest 48 atoms held, in a cell of 1.59 nm² by 27.5 Å, with a dipole correction. Its k-mesh is 2×2 shifted for structures and 2×2 shifted for energies, which are extrapolated from a Gaussian smearing of 0.2 eV. Each energy had a search for lower electronic states. rev-vdW-DF2's also tested for a magnet, and the other methods have spin only where it found one. Wavenumbers are with the slab held still, so by the reduced mass the stretch of a bond to one of its atoms is too low, by up to about half where that atom is much the lighter. Reactants and products are each at their lowest found, and apart, from runs that aren't among those timed here. Atoms count as bonded within 1.22 times the sum of their covalent radii plus 0.1 Å, and hollows of different stacking aren't told apart.", "search": "The learned potential PET-MAD began 18 scans and 40 guesses with the bonds half made, and refined the lowest, which it also tried at 24 other places. Another learned potential climbed from 32 copies of the lowest tops. DFT tried 5 of the lowest paths, and a lower one may exist. Moves between sites and conformers are taken to be faster than the step. One calculator jumped between all these structures, which is the likely cause of any warning on its trajectory's energy.", "known_errors": ["Against 15 barriers of small molecules on Ru, Rh, Ir and NiAl, derived from measurements (three are those of functionals that match molecular beams, one of them RPBE), the mean absolute error was 0.41 eV (46% of the mean size) in rev-vdW-DF2, 0.50 (55%) in r²SCAN+rVV10, 0.35 (39%) in optB88-vdW and 0.16 (18%) in RPBE. On average rev-vdW-DF2 put the 7 from the gas 0.56 eV (77%) too low, the 5 splittings on the surface 0.29 eV (31%) too low and the 3 recombinations 0.28 eV (22%) too high. In rev-vdW-DF2, 29 differences between them of over 0.2 eV (0.87 on average) were 58% off, and 86% had the right sign. So rev-vdW-DF2 missed our pass mark (0.2 eV and 25%, with differences under 50% off and 85% right in sign). RPBE met it. Trends between faces are barely tested. No measured case had a halogen, a precursor or a large ligand, or was on Mo or a silicide.", "In all 26 whole reactions that were checked against tabulated enthalpies (of metal halides, carbonyls and RuO₄), all four methods put the way from the gaseous precursor to the film too far uphill, by a mean 1.6 to 1.9 eV a molecule (47% to 57% of the mean size). Their spread doesn't show this error, and how it's shared among the steps is unknown.", "A random 162 steps were searched again on PET-MAD alone, about three times as hard and from another seed. In rev-vdW-DF2 its top was over 0.1 eV lower (about 14% of a typical barrier) in 24, and that much higher in 11. Only 10 of the lower ones were converged saddles that lead to the products, and those were at most 0.5 eV lower.", "As a test of the program alone, VASP made r²SCAN+rVV10 single points on the same structures for 1099 steps of smaller fragments without spin. Its barriers differed from our DFT code's by a mean 0.004 eV (0.6% of their mean size), and by at most 0.03."], "outcome": "In DFT a rough band between a minimum of the reactants and one of the products showed no saddle above both, so the top is the highest minimum on it.", "top_above_the_reactants_eV": {"rev-vdW-DF2": 0.22, "r²SCAN+rVV10": 0.35, "optB88-vdW": 0.1, "RPBE": -0.23, "range": "0.58 eV, 258% of their mean size (0.25 eV without RPBE)"}, "reaction_energy_eV": {"rev-vdW-DF2": -0.04, "r²SCAN+rVV10": 0.02, "optB88-vdW": 0.08, "RPBE": 0.0, "range": "0.12 eV, of values near zero (0.12 eV without RPBE)", "signs": "differ"}, "rates": {"about": "By transition-state theory, at kT/h over the highest in free energy of the top and the two sides, with no tunnelling, diffusion or count of equivalent paths. Where two fragments meet, a constant is per site, and is to be multiplied by both coverages. The adsorbate's atoms vibrate harmonically on a rigid slab, with imaginary modes and those under 50 cm⁻¹ raised to that, which understates the entropy of what is loosely bound.", "°C": [200, 300, 400], "forward": {"rev-vdW-DF2_zero_point_change_to_the_top_eV": 0.05, "rev-vdW-DF2_prefactor_over_the_top_at_300_°C_per_s": "1.4e+14", "log10_rate_constant_per_s": {"rev-vdW-DF2": [11.2, 11.8, 12.2], "r²SCAN+rVV10": [9.8, 10.7, 11.3], "optB88-vdW": [12.5, 12.8, 13.1], "RPBE": [13.0, 13.1, 13.1], "range": [3.2, 2.4, 1.8], "range_without_RPBE": [2.7, 2.1, 1.8]}}, "backward": {"rev-vdW-DF2_zero_point_change_to_the_top_eV": 0.09, "rev-vdW-DF2_prefactor_over_the_top_at_300_°C_per_s": "7.9e+13", "log10_rate_constant_per_s": {"rev-vdW-DF2": [10.1, 10.8, 11.3], "r²SCAN+rVV10": [9.4, 10.3, 10.9], "optB88-vdW": [12.7, 13.0, 13.1], "RPBE": [12.4, 12.5, 12.6], "range": [3.3, 2.7, 2.2], "range_without_RPBE": [3.3, 2.7, 2.2]}}}, "in_rev-vdW-DF2": {"apart": {"Ru(acac)2(CO)*": "Ru to 3 Ru; C to 1 Ru (×6); O to 2 Ru (×2); C to 2 Ru; H to 1 Ru; O to 1 Ru", "Ru(acac)2*": "Ru to 4 Ru; C to 1 Ru (×5); O to 1 Ru (×3)", "CO*": "C to 4 Ru"}, "along_the_path": {"before": {"eV_against_the_top_on_the_structures_mesh": 0.0, "parting_Ru1–C30_Å": 2.69, "bonded": "Ru to 4 Ru; O to 1 Ru (×3); C to 1 Ru (×5)"}, "top": {"eV_against_the_top_on_the_structures_mesh": 0.0, "parting_Ru1–C30_Å": 2.69, "bonded": "Ru to 4 Ru; O to 1 Ru (×3); C to 1 Ru (×5)"}, "after": {"eV_against_the_top_on_the_structures_mesh": -0.12, "parting_Ru1–C30_Å": 3.9, "bonded": "Ru to 4 Ru; O to 1 Ru (×3); C to 1 Ru (×4); C to 3 Ru"}}, "at_the_top": {"bonds_to_the_slab_Å": {"Ru1–Ru(s)": [2.5, 2.64, 2.67, 2.81], "O7–Ru(s)": [2.12], "C8–Ru(s)": [2.17], "C10–Ru(s)": [2.19], "O15–Ru(s)": [2.08], "C20–Ru(s)": [2.22], "O21–Ru(s)": [2.05], "C22–Ru(s)": [2.22], "C30–Ru(s)": [1.88]}, "own_bonds_Å": {"C2–C6": 1.5, "C6–O7": 1.26, "C6–C8": 1.46, "C8–C10": 1.48, "C10–C11": 1.51, "Ru1–O15": 2.09, "C10–O15": 1.4, "C16–C20": 1.52, "Ru1–O21": 2.05, "C20–O21": 1.42, "C20–C22": 1.49, "C22–C24": 1.43, "C24–C25": 1.51, "Ru1–O29": 2.04, "C24–O29": 1.29, "C30–O31": 1.17}, "bader_charge_e": -1.27, "bader_charges_e": {"Ru1": 0.77, "C2": 0.0, "C6": 0.84, "O7": -1.1, "C8": -0.15, "C10": 0.4, "C11": 0.02, "O15": -1.0, "C16": 0.02, "C20": 0.34, "O21": -0.97, "C22": -0.15, "C24": 0.72, "C25": 0.02, "O29": -1.09, "C30": 0.81, "O31": -1.12}, "work_function_eV": {"clean": 5.2, "with_it": 4.23}, "d_band_centre_of_the_bonded_atoms_when_clean_eV": -1.37, "largest_move_of_a_slab_atom_Å": 0.19, "wavenumbers_cm-1": "21 51 64 72 79 92 105 122 135 138 145 159 170 172 178 187 216 220 223 247 260 263 279 285 313 329 358 373 391 409 422 437 445 473 511 515 532 551 582 585 641 655 770 794 806 856 885 887 938 946 983 984 986 989 997 1000 1046 1092 1153 1173 1181 1195 1322 1332 1343 1344 1346 1365 1387 1397 1402 1405 1411 1413 1416 1419 1435 1522 1886 2889 2898 2933 2935 2949 2989 2991 2993 3019 3022 3026 3031 3042 3052", "structure_Å": "Ru1 0.00 0.00 1.71; C2 -0.93 5.10 4.06; H3 -1.98 5.39 4.19; H4 -0.71 4.24 4.72; H5 -0.26 5.92 4.37; C6 -0.66 4.70 2.64; O7 -1.64 4.59 1.86; C8 0.71 4.40 2.26; H9 1.46 4.94 2.85; C10 1.08 2.98 2.06; C11 2.33 2.51 2.76; H12 2.76 1.63 2.26; H13 2.08 2.19 3.79; H14 3.08 3.31 2.79; O15 0.03 2.06 2.05; C16 -0.05 -4.03 3.04; H17 -1.10 -4.29 2.81; H18 -0.01 -3.54 4.03; H19 0.54 -4.95 3.07; C20 0.51 -3.08 1.98; O21 -0.39 -2.01 1.78; C22 1.92 -2.66 2.19; H23 2.59 -3.50 2.42; C24 2.31 -1.44 2.82; C25 3.67 -1.33 3.46; H26 4.14 -0.37 3.20; H27 3.55 -1.36 4.55; H28 4.33 -2.15 3.14; O29 1.55 -0.41 2.98; C30 -2.67 -0.01 2.02; O31 -2.91 0.06 3.16; Ru(s) 1.48 0.29 -0.28; Ru(s) -0.34 -1.78 -0.25; Ru(s) -0.55 1.98 0.06; Ru(s) -2.35 -0.09 0.17; Ru(s) -1.43 4.48 -0.24; Ru(s) 1.22 4.08 0.17; Ru(s) 0.58 -4.23 0.08; Ru(s) 2.39 -2.19 0.06"}}, "notes": ["Whatever has over nine atoms other than H is in a wider cell than the rest. Each energy is taken against its own cell's clean slab.", "Another path has a saddle in rev-vdW-DF2, at +0.53 eV from this top.", "In RPBE the top lies below the reactants or the products, so the barrier is only the rise to the higher of those."], "run_times": ["a search for a fragment's poses with the learned potential PET-MAD (127 atoms): 1,408 s on 16 vCPUs (AMD EPYC).", "a search for a step's saddles with the learned potential PET-MAD (127 atoms): 2,080 s on 16 vCPUs (Intel Xeon).", "rev-vdW-DF2 search for a saddle and its ends in our DFT code, with the learned potential PET-MAD choosing the steps, 2 runs (127 atoms): 1,337 to 3,971 s each on 16 vCPUs (AMD EPYC).", "rev-vdW-DF2 relaxation of a slab in our DFT code (96 atoms): 107 s on 16 vCPUs (Intel Xeon).", "rev-vdW-DF2 single point on a slab in our DFT code, with a search for lower electronic states, 3 runs (96 to 127 atoms): 41 to 2,348 s each on 16 vCPUs (AMD EPYC, Intel Xeon).", "r²SCAN+rVV10 single point on a slab in our DFT code, with a search for lower electronic states, 2 runs (96 to 127 atoms): 284 to 1,365 s each on 16 vCPUs (AMD EPYC, Intel Xeon).", "optB88-vdW single point on a slab in our DFT code, with a search for lower electronic states, 2 runs (96 to 127 atoms): 58 to 96 s each on 16 vCPUs (AMD EPYC).", "RPBE single point on a slab in our DFT code, with a search for lower electronic states, 2 runs (96 to 127 atoms): 48 to 207 s each on 16 vCPUs (AMD EPYC, Intel Xeon).", "searches for saddles and their ends with a learned potential, and not DFT (127 atoms): 35 s on one shared H100.", "rev-vdW-DF2 force constants of an adsorbate by finite differences in our DFT code, 6 runs (127 atoms): 1,314 to 8,330 s each on 16 vCPUs (AMD EPYC, Intel Xeon)."]}